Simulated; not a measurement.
{"property": "capture of carriers at a defect's level", "host": "monoclinic HfO₂", "formula": "HfO2", "space_group": "P2_1/c", "defect": "C on a site of O next to an interstitial H", "symbol": "C_O–H_i", "level": "(+1/0)", "lies_on": "site 2 of O's 2 kinds (3 Hf at a mean 2.08 Å in the crystal)", "series": ["Capture at the levels of C_O–H_i in monoclinic HfO₂", "Capture at the (+1/0) level of C_O in monoclinic HfO₂, alone and with a neighbouring defect", "Capture at the (+1/0) level of H_i in monoclinic HfO₂, alone and with a neighbouring defect"], "method": "Every value is calculated by DFT, and not measured, in our plane-wave PAW DFT code. Each is under its method's name: the screened hybrid HSE06; DD-r²SCAN, which is r²SCAN with a share of 1/ε∞ = 0.22 of unscreened exact exchange; the middle-range hybrid HISS; or plain r²SCAN, whose gap is too narrow. The cell has 144 sites, on r²SCAN's lattice, with one mean-value k-point and smooth cutoffs centred on 510 eV (HSE06 and HISS) and 540 eV (DD-r²SCAN and r²SCAN). Each charge's start came from a search of many sites, shapes and spins in r²SCAN and HSE06, on an earlier build. HSE06 relaxed those starts. To find two states that a downhill path joins, one charge's structure is then given the other charge and relaxed. Each method relaxed both states at those spins, and followed each along the line through the minima, with closed shells kept unpolarised. Lower electronic states were searched for at both minima's structures, and not at the other points. The points take a looser SCF tolerance than the default, which moved a test's energy by under 0.2 meV. Where the carrier leaves its orbital on the defect, the difference of the two curves is extended as a straight line. Levels have Kumagai and Oba's correction (Phys. Rev. B 89, 195205), and count from that method's own band edges. The ions beyond the cell are added, as a second vibration that a point charge displaces, to the relaxation energies, Huang–Rhys factors, light, barriers and cross-sections. Cross-sections follow Alkauskas, Yan and Van de Walle (Phys. Rev. B 90, 075202), on each method's anharmonic curves. All take HSE06's electron–phonon coupling with the bands within 26 meV of the edge, uncorrected for the cell's charge, and a point charge's Sommerfeld factor at HSE06's harmonic mean mass. That analysis is by our own code. There is no spin–orbit coupling, dispersion term, vibrational entropy or narrowing of the gap by vibrations.", "lab_check": {"result": "This kind missed most of the marks that were set before it was compared with measurements. Only its levels passed. The figures are HSE06's, mostly for Si, Ge and GaN, and no gate oxide or silicon nitride was checked.", "levels": "Passed in HSE06 and DD-r²SCAN, and missed in the other two. 55 of 57 were found, and missed by 0.13 eV on average (10% of the gap), and by up to 0.67. DD-r²SCAN's missed by 0.13, HISS's by 0.18 and r²SCAN's by 0.28. Differences within a host missed by 0.14 eV, which is 90% of their mean size, though those over 0.2 eV had the right sign in 93% of pairs. The only three in oxides (Ga₂O₃ and ZnO) were all about 0.4 eV too shallow (34 to 71% of their depth). HSE06's gaps of GaN and AlN are 8% too narrow, and the other hybrids' 5 to 16% too wide. Oxides' gaps may be further off.", "relaxation_energies": "Missed. 20 were too large by 0.17 eV on average (53% of the measured mean), as an offset and not a factor, and the other hybrids' were larger still. In GaN about 0.07 eV of that comes from how the measured ones are defined. Changes within a host were good to 28%, and those over 0.1 eV had the right sign in 96% of pairs. Ten phonon energies were 37% too low, largely as they leave out the ions beyond the cell.", "light": "Missed. All 16 energies were too low, by 0.45 eV on average (17%; DD-r²SCAN's missed by 12% and HISS's by 11%) and by up to 1.3 in ZnO, though changes over 0.2 eV within a host all had the right sign. Ten widths in GaN were within 11% on average, but their order was unreliable.", "cross_sections": "Missed badly. 30 of 44 got a value. The 16 that release under three times their relaxation energy were off by a median factor of 10, and by up to 10⁵. The other 14 were off by a median factor of about 6,000, and by up to 10¹⁰ or more, nearly all too low, as were all 7 at attractive centres.", "barriers": "Missed. The cross-sections' own had a value for only 11, which missed by 0.02 eV on average, or as much as their size. Of the 16 classical barriers on the curves, 8 were under 0.1 eV, and the rest were 0.12 to 2.3 eV. So a high barrier or a small cross-section here doesn't show that the real capture is slow."}, "known_error": "A random sample, of 69 levels of 25 defects, was repeated in HSE06 in a cell about twice as large, at one k-point. In gaps over 2 eV the levels moved by 0.3% of the gap on average, the relaxation energies by 1.5% of their mean and the barriers by 5% of theirs. In narrower gaps those were 1.3%, 7% and 27%, the last mostly in a few cases. Cross-sections typically moved under twofold, but at worst by over 10⁵ (in Ge). By the later, fuller set of those repeats, about one in nine distances between the minima, and one in seven Huang–Rhys factors, moved by 10% or more. Searching 26 crossings in all coordinates changed their barriers by about 20% of their mean, and lowered 5 by over 0.1 eV. In a small cell, VASP's HSE06 repeated 172 sums of the two relaxation energies to 0.3% of their mean in the wider gaps, and to 0.5% in the narrower. In one more it ended in another electronic state, and was 55% higher. A barrier that rests on an extended curve is rough. Searching 61 defects again, with three times the random moves, found a lower state at 7 of their 183 stable charges (4%).", "definitions": "Q is the mass-weighted distance along the straight line from the higher charge's minimum (x = 0) to the lower's (x = 1). A charge's relaxation energy is its energy at the other's structure above its own minimum. Its phonon energy is from the cell's curvature along Q about that minimum, and its Huang–Rhys factor counts the phonons in its relaxation. A barrier on the curves is the least classical energy at which the two states meet, with the carrier at its band's edge. Tunnelling or a crossing off the line can make a real activation energy far lower, and a repulsive centre's field adds to it. Marcus's is (released − λ)²/4λ, for the mean relaxation energy λ, where the two are within twofold. A capture is inverted if it releases more than the final charge's relaxation energy. Light's energies are vertical ones, between the level and that band's edge. They're given where they lie in the gap and both charges keep the carrier on the defect, and don't show that it glows. A width is at half height, for a Gaussian. It takes one vibration along the line for all those in the cell, and so is narrower than they would give wherever soft and stiff ones both take part. A cross-section is for direct capture by many phonons alone, into one final structure, and is the coefficient over √(3kT/m), with the density-of-states mass. It leaves out capture through excited or hydrogen-like states, other vibrations, Auger capture and light, so a real one can be far larger. The carrier is taken to be in its band, though many oxides trap holes by themselves. A host's atom between the sites, with an empty site beside it, has sometimes just swung aside by about 1 Å, with its bonds whole. A small v is a vacancy.", "notes_with_values_in_HSE06_unless_they_name_another_method": ["In this host HSE06 traps a hole with no defect, about 0.11 eV from its band's edge. So a defect binds one only by as much as its level is deeper than that.", "Some of these results are doubtful; see the notes after them."], "band_gap_eV": {"HSE06": 5.72, "DD-r²SCAN": 6.58, "HISS": 6.58, "r²SCAN": 4.59}, "level_above_valence_band_eV": {"HSE06": 3.16, "DD-r²SCAN": 3.41, "HISS": 3.69, "r²SCAN": 2.17}, "distance_between_the_minima_u½Å": {"HSE06": 5.83, "DD-r²SCAN": 5.79, "HISS": 5.78, "r²SCAN": 5.79}, "longest_move_of_an_atom_Å": {"HSE06": 0.8, "DD-r²SCAN": 0.78, "HISS": 0.79, "r²SCAN": 0.78}, "part_of_each_relaxation_energy_from_ions_beyond_the_cell_eV": 0.28, "states": [{"charge": 1, "net_spin_μB": 0, "structure_in_HSE06": "One H lies between the sites, with 1 C at 1.08 Å, 4 O at 2.06 to 2.38 Å and 1 Hf at 2.39 Å. One C lies between the sites, with 1 H at 1.08 Å, 1 O at 1.51 Å and 3 Hf at 2.18 to 2.83 Å. A 3-fold site of O is empty, 1.67 Å from the H and 1.01 Å from the C. Those two atoms are 1.08 Å apart.", "relaxation_energy_eV": {"HSE06": 2.35, "DD-r²SCAN": 2.34, "HISS": 2.52, "r²SCAN": 1.96}, "phonon_energy_meV": {"HSE06": 73, "DD-r²SCAN": 71, "HISS": 75, "r²SCAN": 68}, "Huang_Rhys_factor": {"HSE06": 32.0, "DD-r²SCAN": 32.0, "HISS": 33.0, "r²SCAN": 28.0}}, {"charge": 0, "net_spin_μB": 1, "structure_in_HSE06": "One H lies between the sites, with 1 C at 1.09 Å, 4 O at 2.24 to 2.67 Å and 3 Hf at 2.24 to 2.60 Å. One C lies 0.30 Å from a 3-fold site of O, with 1 H at 1.09 Å, 3 Hf at 2.18 to 2.30 Å and 4 O at 2.62 to 2.76 Å. Those two atoms are 1.09 Å apart.", "relaxation_is_a_rough_one_from_an_extended_curve_in": "HSE06, DD-r²SCAN, HISS and r²SCAN", "relaxation_energy_eV": {"HSE06": 3.42, "DD-r²SCAN": 3.68, "HISS": 3.8, "r²SCAN": 3.32}, "phonon_energy_meV": {"HSE06": 50, "DD-r²SCAN": 50, "HISS": 51, "r²SCAN": 48}, "Huang_Rhys_factor": {"HSE06": 66.0, "DD-r²SCAN": 72.0, "HISS": 72.0, "r²SCAN": 67.0}}], "electron_capture": {"reaction": "C_O–H_i(+1) + e⁻ → C_O–H_i(0)", "centre": "attractive", "energy_released_eV": {"HSE06": 2.56, "DD-r²SCAN": 3.17, "HISS": 2.88, "r²SCAN": 2.42}, "barrier_rests_on_an_extended_curve_in": "HSE06, DD-r²SCAN, HISS and r²SCAN", "barrier_on_the_curves_eV": {"DD-r²SCAN": 0.06}, "Marcus's_barrier_eV": {"HSE06": 0.01, "DD-r²SCAN": 0.0, "HISS": 0.01, "r²SCAN": 0.0}, "absorbed_light_that_frees_the_carrier_eV": {"HSE06": 4.91, "DD-r²SCAN": 5.5, "HISS": 5.4, "r²SCAN": 4.38}, "no_cross_section": "No usable electron–phonon coupling was obtained."}, "hole_capture": {"reaction": "C_O–H_i(0) + h⁺ → C_O–H_i(+1)", "centre": "neutral", "energy_released_eV": {"HSE06": 3.16, "DD-r²SCAN": 3.41, "HISS": 3.69, "r²SCAN": 2.17}, "barrier_on_the_curves_eV": {"HSE06": "not found, as the level stops moving", "DD-r²SCAN": "not found, as the level stops moving", "HISS": "not found, as the level stops moving", "r²SCAN": 0.03}, "Marcus's_barrier_eV": {"HSE06": 0.01, "DD-r²SCAN": 0.01, "HISS": 0.02, "r²SCAN": 0.02}, "emitted_light_eV": {"HSE06": 0.81, "DD-r²SCAN": 1.08, "HISS": 1.18, "r²SCAN": 0.21}, "no_cross_section": "No usable electron–phonon coupling was obtained."}, "agreement_between_methods": {"the_level_lies": {"in the gap's upper half": "HSE06, DD-r²SCAN and HISS", "in the gap's lower half": "r²SCAN"}, "the_electron's_capture_is": {"not inverted": "HSE06, DD-r²SCAN, HISS and r²SCAN"}, "the_hole's_capture_is": {"inverted": "HSE06, DD-r²SCAN, HISS and r²SCAN"}, "range_of_λ_among_the_hybrids_as_percent_of_its_mean": 9}, "atoms_in_HSE06": {"orbital_that_takes_the_carrier": "By Löwdin's projections at x = 0.43 and one k-point, which can make like atoms differ, it has 47% on C1 (mostly p), 15% on O1 (mostly p), 10% on Hf3 (mostly d) and 7% on Hf1 (mostly d), and 2% on the half of the atoms that is furthest from the defect.", "bonds_and_near_distances_that_change_most_Å_from_+1_to_0": ["O1–C1 1.508 → 2.761", "Hf3–C1 3.087 → 2.301", "Hf4–C1 2.834 → 3.476", "Hf1–H1 2.688 → 2.242", "Hf4–H1 2.387 → 2.599", "Hf4–O1 2.173 → 2.040"], "columns": "atom | place at x = 0, in Å from the defect's middle | move to x = 1, in Å | moments at x = 0 and 1, in μB | Bader charges likewise", "nearest_atoms": ["H1 | -0.48 0.61 0.41 | 0.69 -0.38 0.14 | 0.00 0.04 | -0.06 -0.01", "C1 | 0.19 -0.24 0.29 | 0.03 0.00 -0.74 | 0.00 0.57 | -0.56 -1.12", "O1 | 0.07 -0.98 1.60 | -0.32 -0.39 0.43 | 0.00 0.01 | -1.24 -1.36", "O2 | -2.00 1.79 1.21 | 0.05 -0.06 -0.01 | 0.00 0.00 | -1.41 -1.41", "Hf1 | 2.10 0.72 -0.33 | 0.04 0.07 -0.13 | 0.00 0.06 | 2.69 2.66", "Hf2 | -1.00 -2.03 -0.02 | 0.00 0.05 0.06 | 0.00 0.05 | 2.63 2.67", "Hf3 | -0.50 0.32 -2.66 | 0.08 -0.03 0.08 | 0.00 0.08 | 2.75 2.72", "O3 | 0.94 2.38 0.23 | -0.01 -0.04 0.00 | 0.00 0.01 | -1.35 -1.36", "O4 | -1.50 1.80 -1.39 | -0.02 0.01 -0.01 | 0.00 0.03 | -1.41 -1.41", "Hf4 | -1.34 0.32 2.61 | 0.01 -0.08 0.02 | 0.00 0.00 | 2.77 2.76", "O5 | 1.24 1.27 -2.21 | 0.09 0.09 -0.15 | 0.00 0.01 | -1.37 -1.36", "O6 | -1.92 -0.87 -1.62 | -0.12 -0.01 0.00 | 0.00 0.02 | -1.42 -1.41", "O7 | -2.47 -0.80 1.03 | -0.03 0.01 -0.02 | 0.00 0.01 | -1.41 -1.41", "O8 | 0.69 -1.24 -3.23 | 0.03 0.00 -0.04 | 0.00 0.01 | -1.37 -1.36"]}, "curves_in_HSE06": {"columns": "x | Q in u½Å | the cell's energy in eV above its own minimum, of C_O–H_i(+1) | of C_O–H_i(0). Brackets mark a point that the curve leaves out, as one charge's electrons are changing their state there or before it, and a dash one that wasn't obtained.", "points": ["-0.29 | -1.66 | 2.662 | –", "-0.22 | -1.31 | 1.447 | –", "-0.16 | -0.92 | 0.631 | –", "-0.10 | -0.59 | 0.237 | (2.767)", "0.00 | 0.00 | 0.000 | (2.500)", "0.14 | 0.83 | 0.314 | (2.342)", "0.29 | 1.67 | 0.977 | 2.092", "0.43 | 2.50 | 1.629 | 1.752", "0.57 | 3.33 | 2.008 | 1.283", "0.71 | 4.17 | 2.067 | 0.704", "0.86 | 5.00 | (1.994) | 0.202", "1.00 | 5.83 | (2.062) | 0.000", "1.12 | 6.54 | (2.391) | 0.164", "1.23 | 7.19 | (2.959) | 0.602", "1.35 | 7.90 | (3.890) | 1.396", "1.48 | 8.65 | (5.235) | 2.598"]}, "host_crystal": {"primitive_cell_Å": ["5.1136 0.0000 -0.0068", "0.0000 5.1816 0.0000", "-0.8647 0.0000 5.2237"], "supercell_matrix": [[-1, 2, -1], [1, 2, 1], [2, -1, -1]], "nearest_image_Å": 12.4, "means_over_directions_in_r²SCAN": {"optical_permittivity": 4.55, "static_permittivity": 17.6, "mean_longitudinal_optical_phonon_meV": 83}, "masses_of_one_band_and_valley_in_HSE06": {"electron": {"density_of_states": 1.6, "harmonic_mean": 1.3}, "hole": {"density_of_states": 3.1, "harmonic_mean": 2.7}}}, "notes_on_the_results": {"notes_with_values_in_HSE06_unless_they_name_another_method": ["In C_O–H_i(+1), C has left its site.", "At the other charge's structure C_O–H_i(+1) has a lower electronic state than the one whose values are given: by 0.15 eV in HSE06 (net spin 0 μB), 0.30 eV in DD-r²SCAN (net spin 0 μB), 0.22 eV in HISS (net spin 0 μB) and 0.19 eV in r²SCAN (net spin 0 μB).", "C_O–H_i(0) is never the lowest charge (a negative U), by at least 0.27 eV: +1 and -1 are equal at 2.89 eV from the valence band's edge, though their lowest states and its own aren't all on one kind of site.", "In HSE06, DD-r²SCAN and HISS the level stops moving along the line before it reaches the valence band. An excited state, which an extended curve may follow, or other motions could still take it there, so this doesn't show that holes are captured slowly.", "In HSE06, DD-r²SCAN and HISS the curves leave out one or more points at or between the minima, from where the energy or slope breaks from their trend, so barriers beyond that are less sure.", "In HSE06, DD-r²SCAN and HISS an atom moves by over 0.6 Å, so one straight vibration describes the change only roughly.", "In r²SCAN the carrier changes its orbital on the defect between the minima. The curves keep to one orbital, so barriers beyond that change are less sure.", "In r²SCAN a curve has a hump between the minima, so the straight line is a poor path, and its barriers, phonon energies and cross-sections may be far off."]}, "run_times": ["HSE06 relaxation and search for lower electronic states in our DFT code, 3 runs (145 atoms): 29 to 63 s each on one H200.", "HSE06 in our DFT code: both charges' relaxations, the points of both curves, and the searches for lower electronic states (145 atoms): 311 s on one H200.", "HSE06 relaxation of the perfect supercell, and band edges in the primitive cell, in our DFT code (144 atoms): 19 s on one H200.", "HSE06 electron–phonon couplings with the band edges in our DFT code (145 atoms): 182 s on one H200.", "DD-r²SCAN in our DFT code: both charges' relaxations, the points of both curves, and the searches for lower electronic states (145 atoms): 376 s on one H200.", "DD-r²SCAN relaxation of the perfect supercell, and band edges in the primitive cell, in our DFT code (144 atoms): 17 s on one H200.", "HISS in our DFT code: both charges' relaxations, the points of both curves, and the searches for lower electronic states (145 atoms): 380 s on one H200.", "HISS relaxation of the perfect supercell, and band edges in the primitive cell, in our DFT code (144 atoms): 49 s on one H200.", "r²SCAN in our DFT code: both charges' relaxations, the points of both curves, and the searches for lower electronic states (145 atoms): 1,478 s on 32 vCPUs (AMD EPYC).", "r²SCAN relaxation of the perfect supercell, and band edges in the primitive cell, in our DFT code (144 atoms): 20 s on 32 vCPUs (AMD EPYC)."]}